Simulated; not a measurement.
{"property": "core-level binding energies and their shifts (XPS)", "surface": "bare Si₀.₅Ge₀.₅(100), with buckled dimers (p(2×2))", "species": "EtOH (ethanol), adsorbed whole. Its O is bonded to 1 Si of the surface.", "structure_from": "r²SCAN+rVV10 in our DFT code relaxed it, after a search with a learned potential. It's the lowest structure found in which the adsorbate stays whole, and its reactions, which may lead lower, weren't searched for. In that functional it lies at -1.29 eV from the clean slab and the free adsorbate.", "series": ["Core levels after adsorption of water and the alcohols, ROH, on bare Si₀.₅Ge₀.₅(100), with buckled dimers (p(2×2)), changing the group R", "Core levels after adsorption of ethyl compounds, EtX, on bare Si₀.₅Ge₀.₅(100), with buckled dimers (p(2×2)), changing the head group X", "Core levels after adsorption of EtOH on the bare (100) faces of group IV, changing the crystal", "Core levels after adsorption of EtOH on Si₀.₅Ge₀.₅(100), changing how the surface is ended"], "slab": "The slab was cut from the bulk crystal, with 7 atomic layers and an H-capped back. The lowest 2 layers and their H are held. Here its cell has 28 Si, 28 Ge, 22 H, 2 C and O in all, on 1.22 nm², which makes 0.82 of the added species per nm². The alloy is one random arrangement, with each layer half Ge and every dimer Si–Ge, whereas Ge gathers at a real face.", "definition": "A binding energy is the energy that takes one electron out of that atom's core shell, with the other electrons relaxed and the nuclei held, as in the main line of an X-ray photoelectron spectrum (XPS). It counts from the clean face's vacuum level, with the substrate's own lines held where they are on the clean face, as spectra are aligned in practice. A measured spectrum counts from the sample's Fermi level, and so lies several eV lower, so it's the distances between the lines here, the substrate's included, that compare with one. A shift is this line less the other, so that a positive one is a higher binding energy. Its initial-state part is the change in the depth of the shell's Kohn–Sham level without a hole, and its final-state part is the rest, which is negative where the hole is better screened. Satellites, multiplets and vibrations are left out.", "method": "Plane-wave PAW DFT in VASP 6.6.1, in r²SCAN, HSE06 and PBEsol, all on that one structure, with a cutoff of 450 eV, real-space projectors, Gaussian smearing of 0.05 eV, a shifted 2×2 mesh, and the Coulomb kernel cut off across the vacuum. The PAW files are Si_GW, Ge_d, H, C and O. Each energy is the difference of two self-consistent total energies, with and without the hole (ΔSCF). The hole is spherical and has no spin, and the rest of the core is frozen. The runs have no spin. The electron leaves the slab. Our own classical correction turns the thin slab, with a hole in every cell, into a thick solid with one hole. It treats the hole as a charge in a layered dielectric (after Komsa and Pasquarello, Phys. Rev. Lett. 110, 095505, 2013), whose permittivity is the slab's own answer to a field in r²SCAN. With a hole the bands' fillings are held, with few or no empty bands, so VASP's warnings of too few bands and of their order are expected. The energy is minimised until a step gains under 3 meV, or for at most 16 steps (twice, if those still gain over 30), in PBEsol from the ground state's orbitals, and then in each other functional from the last one's. That aims at the state which grows out of the ground state, though where the hole pulls an empty level down, electrons can drift into it. Ge's 3d shell is in the valence, so a hole in its 3p shell stands in for one in 3d. HSE06 took one point of that mesh, plus r²SCAN's change from there to the whole mesh. Charges are Bader's, from critic2, and count the hole's own. They're only a rough guide to a shift, since a hole makes its atom's basin swell, and the border between two atoms of one element moves easily. So a species' gain of Bader electrons overstates what the hole draws from the slab, most of all where its atom is bonded to the surface. A bond here is a distance within about 0.4 Å of the sum of two covalent radii.", "scale": "The calculation gives only differences, so each functional is made to match one measured line of each element, which no shift depends on: O 1s at 539.9 eV in H2O gas (as given by Ozaki et al., 2016); C 1s at 290.84 eV in CH4 gas (as given by Wang and Chong, 2025); Si 2p3/2 at 107.1 eV in SiH4 gas (our estimate from the 107.3 eV that Ozaki et al., 2016 give for Si 2p, which we take for the doublet's centre); Ge 3d5/2 at 36.85 eV in GeH4 gas (our estimate from the unresolved doublet's 36.9 eV in Perry and Jolly, 1973, on a later calibration).", "known_errors": "Our lab check was on bare and ended faces of Si, Ge, diamond and SiC, small organic molecules on Si and Ge, and bare III–V faces. r²SCAN missed 31 measured shifts between two lines of one element in one sample by 0.12 eV on average, or 25% of their mean size (HSE06 by 0.12 eV and PBEsol by 0.14 eV), and by 0.6 at most, and had the right sign in 24 of the 25 of 0.2 eV or more. It missed 6 distances between lines of unlike elements by 0.17 eV on average, or 0.06% (HSE06 by 0.16 eV and PBEsol by 0.24 eV), and by 0.3 at most. In a change of those from one species or surface to another it missed by 0.23 eV, or 25% of the changes' mean size. That met our own marks. On the molecules by which we chose the PAW files, r²SCAN's shifts differed on average from those of all-electron PySCF, whose whole core relaxes, by 0.03 eV for O (2%; 8 molecules; 0.05 eV in the final-state part alone), 0.05 eV for C (1%; 10 molecules; 0.03 eV in the final-state part alone), 0.18 eV for Si (7%; 6 molecules; 0.11 eV in the final-state part alone) and 0.04 eV for Ge (1%; 5 molecules; 0.10 eV in the final-state part alone). In tests on a few insulators and semiconductors, a line moved by 0.03 eV on average and 0.16 at most with the holes twice as far apart, at the same coverage (21 holes, in PBEsol); by 0.03 eV on average and 0.10 at most with a thicker slab (9 holes, in PBEsol); by 0.01 eV on average and 0.08 at most with a finer k-mesh (15 holes, in PBEsol); by 0.03 eV on average and 0.13 at most with a cutoff of 600 eV and exact projectors (9 holes, in r²SCAN). Between our thin slabs of one compound, the distance of the substrate's own lines from each other varies by up to about 0.4 eV (0.7 in SrTiO₃). No shift of a surface species from a free molecule was checked against measurements, and such a one also has the error of the face's vacuum level. The lines are for this coverage, and include the field of the species in the other cells. In three PBEsol tests outside metals, a quarter of the coverage moved a line by 0.14 to 0.37 eV, or 14 to 27% of the species' change to the vacuum level. A line also depends on its structure: bonds 0.02 Å shorter moved one molecule's Hf 4f by 0.22 eV.", "substrate": {"about": "Its own lines are of a hole on one atom near the clean slab's middle, which is only 4 Å under its outermost atoms, moved by their initial-state shifts to the mean of that element's atoms there.", "binding_energy_eV": {"Si 2p3/2": {"r²SCAN": 104.21, "HSE06": 104.23, "PBEsol": 104.29}, "Ge 3d5/2": {"r²SCAN": 33.92, "HSE06": 33.94, "PBEsol": 33.93}}, "standard_deviation_of_those_atoms'_levels_in_r²SCAN_eV": {"Si": 0.13, "Ge": 0.08}, "electronic_permittivity_in_the_slab's_middle_in_r²SCAN": 14.4, "change_of_the_vacuum_level_from_the_clean_face's_in_r²SCAN_eV": -0.75}, "lines": [{"line": "O 1s", "atom": "O1", "which_is": "O in EtOH, bonded to H and C, and to Si of the surface", "atoms_like_it_with_itself": 1, "bond_lengths_ang": {"H": [0.98], "C": [1.48], "surface Si": [1.9]}, "height_over_the_clean_face's_outermost_heavy_atom_ang": 1.1, "binding_energy_eV": {"r²SCAN": 539.6, "HSE06": 539.56, "PBEsol": 539.46}, "shifts": [{"from": "free EtOH's O bonded to H and C", "eV": {"r²SCAN": 0.83, "HSE06": 0.8, "PBEsol": 0.63}, "initial-state_part_in_r²SCAN_eV": 3.75, "final-state_part_in_r²SCAN_eV": -2.92}], "in_r²SCAN": {"bader_charge_without_and_with_the_hole_e": [-1.34, -0.87], "species'_gain_of_bader_electrons_with_the_hole": 0.27, "correction_for_the_hole's_images_already_included_eV": 2.49}}, {"line": "C 1s", "atom": "C2", "which_is": "C in EtOH, bonded to 2 H, O and C", "atoms_like_it_with_itself": 1, "bond_lengths_ang": {"H": [1.09, 1.09], "O": [1.48], "C": [1.5]}, "height_over_the_clean_face's_outermost_heavy_atom_ang": 1.2, "doubt": "Its energy was slow to settle, probably as electrons drifted into a level that the hole pulls down. So every functional's value may include some or all of that transfer, and a measured line may be split, or lie higher. ", "binding_energy_eV": {"r²SCAN": 292.14, "HSE06": 292.2, "PBEsol": 291.96}, "shifts": [{"from": "free EtOH's C bonded to 2 H, O and C", "eV": {"r²SCAN": -0.2, "HSE06": -0.18, "PBEsol": -0.4}, "initial-state_part_in_r²SCAN_eV": 2.03, "final-state_part_in_r²SCAN_eV": -2.23}], "in_r²SCAN": {"bader_charge_without_and_with_the_hole_e": [0.42, -0.67], "species'_gain_of_bader_electrons_with_the_hole": 0.25, "correction_for_the_hole's_images_already_included_eV": 2.58}}, {"line": "C 1s", "atom": "C3", "which_is": "C in EtOH, bonded to 3 H and C", "atoms_like_it_with_itself": 1, "bond_lengths_ang": {"H": [1.09, 1.09, 1.09], "C": [1.5]}, "height_over_the_clean_face's_outermost_heavy_atom_ang": 2.6, "binding_energy_eV": {"r²SCAN": 290.76, "HSE06": 290.73, "PBEsol": 290.66}, "shifts": [{"from": "free EtOH's C bonded to 3 H and C", "eV": {"r²SCAN": 0.03, "HSE06": -0.01, "PBEsol": -0.11}, "initial-state_part_in_r²SCAN_eV": 1.68, "final-state_part_in_r²SCAN_eV": -1.65}], "in_r²SCAN": {"bader_charge_without_and_with_the_hole_e": [-0.01, -1.13], "species'_gain_of_bader_electrons_with_the_hole": 0.16, "correction_for_the_hole's_images_already_included_eV": 2.91}}, {"line": "Si 2p3/2", "atom": "Si4", "which_is": "surface Si bonded to 2 Si and Ge, and to O of the species", "atoms_like_it_with_itself": 1, "bond_lengths_ang": {"Si": [2.36, 2.36], "Ge": [2.49], "species O": [1.9]}, "height_over_the_clean_face's_outermost_heavy_atom_ang": -0.7, "binding_energy_eV": {"r²SCAN": 105.04, "HSE06": 105.1, "PBEsol": 105.05}, "shifts": [{"from": "the substrate's own line", "eV": {"r²SCAN": 0.83, "HSE06": 0.88, "PBEsol": 0.76}, "initial-state_part_in_r²SCAN_eV": 0.65, "final-state_part_in_r²SCAN_eV": 0.18}], "in_r²SCAN": {"bader_charge_without_and_with_the_hole_e": [0.26, -0.43], "correction_for_the_hole's_images_already_included_eV": 2.24}}], "agreement_of_the_functionals": {"shifts_whose_sign_they_agree_on": 3, "shifts_whose_sign_they_disagree_on": 0, "other_shifts_within_0.1_eV_of_zero_in_one_or_more": 1, "their_mean_span": "0.17 eV, or 36% of the shifts' mean size"}, "clean_face's_top_atoms'_binding_energies_in_r²SCAN_eV": ["Si bonded to 3 Ge, 0.9 Å deep: 104.36", "Si bonded to Si and 2 Ge, 0.9 Å deep: 104.31", "Si bonded to 2 Si and Ge, 0.9 Å deep: 104.28", "Si bonded to Si and 3 Ge, 1.6 Å deep: 104.17"], "structure": {"about": "In Å, with z along the outward normal. The atoms with lines are numbered, and the rest of the species and the slab's nearest atoms follow.", "cell_ang": [[11.067, 0.0, 0.0], [0.0, 11.067, 0.0], [0.0, 0.0, 23.0]], "atoms": ["O1 0.00 0.00 0.00", "C2 -1.00 1.08 0.16", "C3 -0.93 1.63 1.56", "Si4 0.33 -0.68 -1.74", "H 0.05 2.07 1.75", "H -1.13 0.85 2.29", "H -1.68 2.41 1.66", "H -1.95 0.60 -0.07", "H -0.79 1.84 -0.60", "H 0.85 0.32 0.34", "Si -1.65 -1.62 -2.61", "Si 1.22 1.22 -2.81", "Ge 2.14 -2.27 -1.11", "Ge 2.82 2.10 -1.12", "Ge -3.49 3.28 -1.09", "Ge -1.74 4.13 -2.73", "Ge -0.33 -2.83 -4.21", "Si 2.48 -0.11 -4.28", "Ge 1.16 -4.04 -2.59", "Si -0.24 2.68 -4.03", "Ge -4.38 1.45 -2.57"]}, "run_times": ["the ground state of a slab in VASP, in PBEsol and then r²SCAN, with its answer to a field (81 atoms): 674 s on 16 vCPUs (Intel Xeon).", "the ground state of a slab in VASP, in PBEsol and then r²SCAN and then HSE06 (81 atoms): 1,015 s on 16 vCPUs (AMD EPYC).", "a core hole of a slab in VASP, in PBEsol and then r²SCAN, 4 runs (81 atoms): 393 to 449 s each on 16 vCPUs (AMD EPYC).", "a core hole of a slab in VASP, in PBEsol and then r²SCAN and then HSE06, 4 runs (81 atoms): 576 to 1,210 s each on 16 vCPUs (AMD EPYC, Intel Xeon)."]}